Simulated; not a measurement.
{"formula": "C14H15NO2S", "space_group": "P-1", "property": "refractive index and optical absorption", "method": {"name": "r²SCAN+rVV10 by independent particles, moved to HSE06's gap, without excitons, local fields, phonons or spin–orbit coupling", "program": "dft", "known_error": "In our tests on three crystals of molecules or rare-gas atoms the refractive index was 6 to 9% too high, partly because their relaxed cells are denser than the measured ones."}, "notes": ["Local fields, which are strong in a molecule or a molecular ion, would lower the index most along its bonds, and can halve the birefringence, though they hardly changed a carbonate's.", "The onsets rest on HSE06's gap, which is too narrow in such crystals, and leave out excitons, which lower a real edge and so take back much of that error, or reverse it. In our two tests, that gap lay 0.3 and 0.4 eV above the measured edge of absorption.", "Coordinates of k are in the reciprocal axes of the conventional cell.", "The remaining notes are on the crystal's structure and ground state.", "In a crystal of molecules, the gap in r²SCAN+rVV10 was typically 35 to 45% narrower than by G₀W₀ in our tests."], "structure": {"cell": {"a": 8.469, "b": 8.463, "c": 8.962, "alpha": 86.58, "beta": 79.08, "gamma": 73.57}, "sites": [["C", "2i", 0.0229, 0.1907, 0.0493], ["C", "2i", 0.0496, 0.0876, 0.3156], ["C", "2i", 0.0804, 0.1902, 0.8938], ["C", "2i", 0.1158, 0.0879, 0.1483], ["C", "2i", 0.2368, 0.0867, 0.8338], ["C", "2i", 0.2473, 0.4371, 0.1805], ["C", "2i", 0.2708, 0.9832, 0.0857], ["C", "2i", 0.2894, 0.6309, 0.3616], ["C", "2i", 0.3316, 0.9831, 0.9305], ["C", "2i", 0.3571, 0.5165, 0.244], ["C", "2i", 0.3686, 0.4492, 0.7536], ["C", "2i", 0.3899, 0.7056, 0.4213], ["C", "2i", 0.4391, 0.3354, 0.6365], ["C", "2i", 0.4709, 0.5223, 0.8121], ["H", "2i", 0.0309, 0.7909, 0.6465], ["H", "2i", 0.0046, 0.2675, 0.8186], ["H", "2i", 0.0246, 1.0004, 0.6556], ["H", "2i", 0.0997, 0.7296, 0.9048], ["H", "2i", 0.1513, 0.0538, 0.3801], ["H", "2i", 0.1404, 0.4276, 0.2665], ["H", "2i", 0.1567, 0.6589, 0.4081], ["H", "2i", 0.1983, 0.5095, 0.0856], ["H", "2i", 0.2349, 0.4808, 0.7954], ["H", "2i", 0.3153, 0.3144, 0.137], ["H", "2i", 0.3463, 0.9017, 0.1594], ["H", "2i", 0.3363, 0.7929, 0.5134], ["H", "2i", 0.4095, -0.0149, 0.6465], ["H", "2i", 0.4165, 0.6128, 0.9018], ["H", "2i", 0.4538, 0.9036, 0.8836], ["O", "2i", 0.1439, 0.3505, 0.5835], ["O", "2i", 0.3931, 0.1705, 0.4196], ["N", "2i", 0.3001, 0.0764, 0.6751], ["S", "2i", 0.3092, 0.2394, 0.567]], "relaxed_in": "r²SCAN+rVV10", "starting_structure": "a measured one from the Crystallography Open Database"}, "values": {"refractive_index_at_long_wavelengths": 1.78, "electronic_permittivity": 3.15, "refractive_index_at_589_nm": 1.82, "refractive_index_at_589_nm_by_polarisation": {"at 19° from b": 1.71, "at 34° from a": 1.83, "at 49° from c": 1.92}, "birefringence_at_long_wavelengths": 0.19, "birefringence_at_589_nm": 0.206, "abbe_number": 22, "onset_of_direct_absorption_at_1_per_μm_eV": 4.16, "onset_above_band_gap_eV": 0.02, "onset_of_direct_absorption_at_10_per_μm_eV": 4.22, "direct_absorption_at_589_nm_per_μm": 0, "efficiency_of_an_ideal_solar_cell_0.5_μm_thick_by_direct_absorption_percent": 0.0}, "ground_state": {"method": "r²SCAN+rVV10", "program": "dft", "energy_above_hull_meV_per_atom": 177, "magnetic_order": "none"}, "notes_on_the_results": {"notes": ["Every transition is moved up by 0.77 eV, which makes the least direct gap 4.15 eV, as in HSE06. That is also its band gap.", "The transition across r²SCAN+rVV10's least direct gap, at the zone-boundary point k = (0.5, 0, 0.5), is forbidden or nearly so: its Kane energy 2|p|²/m is under 0.01 eV. The first transition at that point whose mean Kane energy is 1 eV or more lies 1.17 eV higher. But absorption is strong just above that gap, so the transition across the least direct gap doesn't describe the edge.", "Some polarisation reaches 1 per μm at 4.15 eV, and at 4.60 eV all of them do, a spread of 0.45 eV. The first polarisation lies at 41° from a and the last at 33° from c, 79° apart. In between, the strongest absorption falls back to 0.89 per μm, at 4.51 eV.", "Up to 11 eV, the mean ε₂, smoothed by 0.1 eV, has peaks of 0.99 at 4.3 eV and 5.9 at 5.5 eV.", "The remaining notes are on the crystal's structure and ground state.", "Its volume ends 9% smaller than in the measured structure from which it began. The calculation leaves out thermal and zero-point expansion."]}, "run_times": {"this_property": ["HSE06 single point with band energies (66 atoms, 12 k-points, bands at 8 k-points): 39 s on 32 vCPUs (Intel Xeon).", "r²SCAN+rVV10 single point with independent-particle optics (66 atoms, 36 k-points, 18-point k-mesh for the optics, 246 bands, k·p interpolation between the k-points): 50 s on 16 vCPUs (Intel Xeon).", "r²SCAN+rVV10 single point with independent-particle optics (66 atoms, 36 k-points, 1 k-point for the optics, 91 empty bands): 57 s on 16 vCPUs (Intel Xeon).", "Together these used 49 vCPU-minutes."]}}